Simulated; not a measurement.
{"formula": "Na2MgMnCl6", "space_group": "R3", "property": "refractive index and optical absorption", "method": {"name": "r²SCAN+U by independent particles, moved to HSE06's gap, without excitons, local fields, phonons or spin–orbit coupling", "program": "dft", "known_error": "We have no test on magnets, and in our tests on 54 other crystals with direct gaps over 1.2 eV, it missed the refractive index measured below the gap by 3% on average."}, "notes": ["In a magnet one shift for all transitions is crude, and those within an ion's own shell, which colour many such crystals, are missing.", "The onsets share the error of HSE06's gap. We have no test on such salts of divalent manganese, and in our tests on ten ionic halides without moments, to which it gave 4 to 6 eV, HSE06 was 1.1 to 2.6 eV narrower than the measured band gap.", "The remaining notes are on the crystal's structure and ground state.", "In our tests on five chlorides and bromides, the gap in r²SCAN with a U was up to 1.5 eV too narrow.", "r²SCAN+U can choose the wrong magnetic order, or give one to a crystal that really has none."], "values": {"refractive_index_at_long_wavelengths": 1.69, "electronic_permittivity": 2.87, "refractive_index_at_589_nm": 1.72, "birefringence_at_long_wavelengths": 0.002, "birefringence_at_589_nm": 0.001, "abbe_number": 44, "onset_of_direct_absorption_at_1_per_μm_eV": 5.69, "onset_above_band_gap_eV": 0.01, "onset_of_direct_absorption_at_10_per_μm_eV": 6.4, "direct_absorption_at_589_nm_per_μm": 0, "efficiency_of_an_ideal_solar_cell_0.5_μm_thick_by_direct_absorption_percent": 0.0}, "structure": {"cell": {"a": 6.693, "c": 17.497}, "sites": [["Na", "3a", 0, 0, 0], ["Na", "3a", 0, 0, 0.499], ["Mg", "3a", 0, 0, 0.7045], ["Mn", "3a", 0, 0, 0.2051], ["Cl", "9b", 0.0547, 0.7159, 0.7803], ["Cl", "9b", 0.0571, 0.3445, 0.2814]], "relaxed_in": "r²SCAN+U (U = 1.7 eV on Mn)", "starting_structure": "a calculated one from the Alexandria database"}, "ground_state": {"method": "r²SCAN+U", "program": "dft", "energy_above_hull_meV_per_atom": 27, "magnetic_order": "antiferromagnetic"}, "notes_on_the_results": {"notes": ["Every transition is moved up by 0.69 eV, which makes the least direct gap 5.68 eV, as in HSE06. That is also its band gap, to within 0.02 eV.", "The transition across r²SCAN+U's least direct gap is weak: its Kane energy 2|p|²/m is 0.01 eV, as a mean over polarisations (0.02 across c and 0.00 along c). That is summed over the 2 transitions within about 0.03 eV of the lowest. The first transition at that point whose mean Kane energy is 1 eV or more lies 0.59 eV higher.", "The polarisations' onsets lie close together: their spread, from where one reaches 1 per μm to where all do, is 0.04 eV.", "Up to 13 eV, the mean ε₂, smoothed by 0.1 eV, has peaks of 1.7 at 7.1 eV and 4.5 at 11.4 eV."]}, "run_times": {"this_property": ["HSE06 single point with band energies (20 atoms, 16 k-points, bands at 3 k-points, spin-polarised): 81 s on 16 vCPUs (Intel Xeon).", "r²SCAN+U single point with independent-particle optics (20 atoms, 108 k-points, 180 bands, k·p interpolation between the k-points, spin-polarised): 90 s on 16 vCPUs (Intel Xeon).", "r²SCAN+U single point with independent-particle optics (20 atoms, 108 k-points, 1 k-point for the optics, 59 empty bands, spin-polarised): 33 s on 16 vCPUs (Intel Xeon).", "Together these used 54 vCPU-minutes."]}}